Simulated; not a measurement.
{"series": "Responses to fields and strains: Hf0.5Zr0.5O2 with 4 X on cation sites and 4 Ta on cation sites, in a cell of 32 formula units, stress-free", "what_changes": "the element X", "about": "These values are gathered from the members' own records, and the series may have further members that aren't given here. A pair of members is compared in the methods that have both. The methods disagree on it if two put it in opposite orders, each by more than any stated margin, and it's otherwise too close to tell if one is within that margin. Signs are counted likewise. A percentage is null where the mean size is within the margin. Agreement between methods doesn't show that they're right.", "quantities": [{"quantity": "the polar phase's mean static permittivity", "methods_and_checks": ["DFT, for one domain at 0 K, from structures that the learned potential PET-MAD proposed. Each functional has its own relaxations. Against measurements, the static permittivity of stress-free cells in r²SCAN+rVV10 had errors of −31 to +145% (8 values) in HfO2 and its alloys and −11 to +27% (6 values) in ZrO2 and its alloys."], "members": [{"member": "Al", "note": "In r²SCAN the polar cell lies 29% of the way from the pure phase to the monoclinic phase, so its piezoelectric constants can be far from an undistorted one's.", "r²SCAN+rVV10": 24.9, "r²SCAN": 30.9, "PBEsol": 26.0, "LDA": 24.2}, {"member": "Ga", "note": "In r²SCAN and HSE06 the polar cell lies 33 to 36% of the way from the pure phase to the tetragonal phase, so its piezoelectric constants can be far from an undistorted one's.", "r²SCAN+rVV10": 25.8, "r²SCAN": 33.0, "PBEsol": 26.9, "LDA": 24.6, "HSE06": 33.3}, {"member": "In", "r²SCAN+rVV10": 23.4, "r²SCAN": 24.4, "PBEsol": 25.0, "LDA": 23.3, "HSE06": 23.8}, {"member": "Sc", "r²SCAN+rVV10": 23.6, "r²SCAN": 24.5, "PBEsol": 25.1, "LDA": 23.4, "HSE06": 23.5}, {"member": "Y", "r²SCAN+rVV10": 24.1, "r²SCAN": 25.2, "PBEsol": 25.4, "LDA": 23.7, "HSE06": 24.2}, {"member": "La", "note": "In r²SCAN+rVV10 and PBEsol the polar cell lies 36 to 37% of the way from the pure phase to the tetragonal phase, so its piezoelectric constants can be far from an undistorted one's.", "r²SCAN+rVV10": 38.3, "PBEsol": 42.1, "LDA": 30.5}, {"member": "Gd", "r²SCAN+rVV10": 24.7, "r²SCAN": 26.0, "PBEsol": 26.1, "LDA": 24.3, "HSE06": 25.3}, {"member": "Lu", "r²SCAN+rVV10": 23.4, "r²SCAN": 24.3, "PBEsol": 24.8, "LDA": 23.1, "HSE06": 23.5}], "agreement": {"margin": 0.3, "all methods": {"on_each_member's_sign": {"agree": 8, "disagree": 0}, "on_each_pair's_order": {"agree": 22, "disagree": 0, "too_close_to_tell": 6}}, "PBEsol against r²SCAN+rVV10": {"on_each_member's_sign": {"agree": 8, "disagree": 0}, "on_each_pair's_order": {"agree": 23, "disagree": 0, "too_close_to_tell": 5}, "mean_difference": 1.65, "mean_absolute_difference_as_percent_of_the_mean_size": 6.3, "mean_absolute_difference_in_changes_between_members_as_percent_of_their_mean_size": 18.2}, "LDA against r²SCAN+rVV10": {"on_each_member's_sign": {"agree": 8, "disagree": 0}, "on_each_pair's_order": {"agree": 22, "disagree": 0, "too_close_to_tell": 6}, "mean_difference": -1.39, "mean_absolute_difference_as_percent_of_the_mean_size": 5.3, "mean_absolute_difference_in_changes_between_members_as_percent_of_their_mean_size": 49.8}, "r²SCAN against r²SCAN+rVV10": {"on_each_member's_sign": {"agree": 7, "disagree": 0}, "on_each_pair's_order": {"agree": 17, "disagree": 0, "too_close_to_tell": 4}, "mean_difference": 2.63, "mean_absolute_difference_as_percent_of_the_mean_size": 10.8, "mean_absolute_difference_in_changes_between_members_as_percent_of_their_mean_size": 260.2}, "HSE06 against r²SCAN+rVV10": {"on_each_member's_sign": {"agree": 6, "disagree": 0}, "on_each_pair's_order": {"agree": 12, "disagree": 0, "too_close_to_tell": 3}, "mean_difference": 1.43, "mean_absolute_difference_as_percent_of_the_mean_size": 6.1, "mean_absolute_difference_in_changes_between_members_as_percent_of_their_mean_size": 242.7}}}, {"quantity": "the polar phase's e33, in C/m²", "methods_and_checks": ["DFT, for one domain at 0 K, from structures that the learned potential PET-MAD proposed. Each functional has its own relaxations. Signs are for an axis along the polarisation, as counted from the fluorite structure. This quantity wasn't checked against measurements in HfO2 or ZrO2."], "members": [{"member": "Al", "note": "In r²SCAN the polar cell lies 29% of the way from the pure phase to the monoclinic phase, so its piezoelectric constants can be far from an undistorted one's.", "r²SCAN+rVV10": -2.08, "r²SCAN": -2.77, "PBEsol": -2.22, "LDA": -1.5}, {"member": "Ga", "note": "In r²SCAN and HSE06 the polar cell lies 33 to 36% of the way from the pure phase to the tetragonal phase, so its piezoelectric constants can be far from an undistorted one's.", "r²SCAN+rVV10": -2.11, "r²SCAN": -3.16, "PBEsol": -1.9, "LDA": -1.86, "HSE06": -2.99}, {"member": "In", "r²SCAN+rVV10": -1.69, "r²SCAN": -1.66, "PBEsol": -1.62, "LDA": -1.73, "HSE06": -1.72}, {"member": "Sc", "r²SCAN+rVV10": -1.52, "r²SCAN": -1.43, "PBEsol": -1.44, "LDA": -1.58, "HSE06": -1.44}, {"member": "Y", "r²SCAN+rVV10": -1.69, "r²SCAN": -1.6, "PBEsol": -1.55, "LDA": -1.73, "HSE06": -1.55}, {"member": "La", "note": "In r²SCAN+rVV10 and PBEsol the polar cell lies 36 to 37% of the way from the pure phase to the tetragonal phase, so its piezoelectric constants can be far from an undistorted one's.", "r²SCAN+rVV10": -2.81, "PBEsol": -3.13, "LDA": -2.12}, {"member": "Gd", "r²SCAN+rVV10": -1.87, "r²SCAN": -1.8, "PBEsol": -1.7, "LDA": -1.87, "HSE06": -1.79}, {"member": "Lu", "r²SCAN+rVV10": -1.54, "r²SCAN": -1.43, "PBEsol": -1.43, "LDA": -1.59, "HSE06": -1.42}], "agreement": {"margin": 0.015, "all methods": {"on_each_member's_sign": {"agree": 8, "disagree": 0}, "on_each_pair's_order": {"agree": 19, "disagree": 7, "too_close_to_tell": 2}}, "PBEsol against r²SCAN+rVV10": {"on_each_member's_sign": {"agree": 8, "disagree": 0}, "on_each_pair's_order": {"agree": 25, "disagree": 1, "too_close_to_tell": 2}, "mean_difference": 0.04, "mean_absolute_difference_as_percent_of_the_mean_size": 8.1, "mean_absolute_difference_in_changes_between_members_as_percent_of_their_mean_size": 41.6}, "LDA against r²SCAN+rVV10": {"on_each_member's_sign": {"agree": 8, "disagree": 0}, "on_each_pair's_order": {"agree": 20, "disagree": 5, "too_close_to_tell": 3}, "mean_difference": 0.166, "mean_absolute_difference_as_percent_of_the_mean_size": 11.2, "mean_absolute_difference_in_changes_between_members_as_percent_of_their_mean_size": 70.4}, "r²SCAN against r²SCAN+rVV10": {"on_each_member's_sign": {"agree": 7, "disagree": 0}, "on_each_pair's_order": {"agree": 19, "disagree": 0, "too_close_to_tell": 2}, "mean_difference": -0.193, "mean_absolute_difference_as_percent_of_the_mean_size": 17.0, "mean_absolute_difference_in_changes_between_members_as_percent_of_their_mean_size": 168.3}, "HSE06 against r²SCAN+rVV10": {"on_each_member's_sign": {"agree": 6, "disagree": 0}, "on_each_pair's_order": {"agree": 13, "disagree": 1, "too_close_to_tell": 1}, "mean_difference": -0.0817, "mean_absolute_difference_as_percent_of_the_mean_size": 12.8, "mean_absolute_difference_in_changes_between_members_as_percent_of_their_mean_size": 140.9}}}, {"quantity": "the polar phase's d33 with its plane clamped, in pm/V", "methods_and_checks": ["DFT, for one domain at 0 K, from structures that the learned potential PET-MAD proposed. Each functional has its own relaxations. Signs are for an axis along the polarisation, as counted from the fluorite structure. This quantity wasn't checked against measurements in HfO2 or ZrO2."], "members": [{"member": "Al", "note": "In r²SCAN the polar cell lies 29% of the way from the pure phase to the monoclinic phase, so its piezoelectric constants can be far from an undistorted one's. The polar phase's softest strain has a modulus of 47 GPa in r²SCAN+rVV10, 3 GPa in r²SCAN, 18 GPa in PBEsol and 66 GPa in LDA, so the constants d that involve it are uncertain.", "r²SCAN+rVV10": -6.17, "r²SCAN": -7.85, "PBEsol": -9.24, "LDA": -3.88}, {"member": "Ga", "note": "In r²SCAN and HSE06 the polar cell lies 33 to 36% of the way from the pure phase to the tetragonal phase, so its piezoelectric constants can be far from an undistorted one's. The polar phase's softest strain has a modulus of 65 GPa in r²SCAN+rVV10, 29 GPa in r²SCAN, 62 GPa in PBEsol, 72 GPa in LDA and 17 GPa in HSE06, so the constants d that involve it are uncertain.", "r²SCAN+rVV10": -5.67, "r²SCAN": -9.46, "PBEsol": -5.27, "LDA": -4.89, "HSE06": -8.62}, {"member": "In", "r²SCAN+rVV10": -4.54, "r²SCAN": -4.47, "PBEsol": -4.55, "LDA": -4.68, "HSE06": -4.55}, {"member": "Sc", "r²SCAN+rVV10": -3.96, "r²SCAN": -3.73, "PBEsol": -3.9, "LDA": -4.14, "HSE06": -3.65}, {"member": "Y", "r²SCAN+rVV10": -4.62, "r²SCAN": -4.34, "PBEsol": -4.37, "LDA": -4.72, "HSE06": -4.09}, {"member": "La", "note": "In r²SCAN+rVV10 and PBEsol the polar cell lies 36 to 37% of the way from the pure phase to the tetragonal phase, so its piezoelectric constants can be far from an undistorted one's. The polar phase's softest strain has a modulus of 24 GPa in r²SCAN+rVV10, 25 GPa in PBEsol and 46 GPa in LDA, so the constants d that involve it are uncertain.", "r²SCAN+rVV10": -11.05, "PBEsol": -11.63, "LDA": -6.48}, {"member": "Gd", "r²SCAN+rVV10": -5.27, "r²SCAN": -5.06, "PBEsol": -4.9, "LDA": -5.27, "HSE06": -4.91}, {"member": "Lu", "r²SCAN+rVV10": -4.11, "r²SCAN": -3.82, "PBEsol": -3.97, "LDA": -4.26, "HSE06": -3.7}], "agreement": {"margin": 0.05, "all methods": {"on_each_member's_sign": {"agree": 8, "disagree": 0}, "on_each_pair's_order": {"agree": 19, "disagree": 8, "too_close_to_tell": 1}}, "PBEsol against r²SCAN+rVV10": {"on_each_member's_sign": {"agree": 8, "disagree": 0}, "on_each_pair's_order": {"agree": 27, "disagree": 1}, "mean_difference": -0.305, "mean_absolute_difference_as_percent_of_the_mean_size": 10.8, "mean_absolute_difference_in_changes_between_members_as_percent_of_their_mean_size": 46.7}, "LDA against r²SCAN+rVV10": {"on_each_member's_sign": {"agree": 8, "disagree": 0}, "on_each_pair's_order": {"agree": 20, "disagree": 7, "too_close_to_tell": 1}, "mean_difference": 0.884, "mean_absolute_difference_as_percent_of_the_mean_size": 18.1, "mean_absolute_difference_in_changes_between_members_as_percent_of_their_mean_size": 75.5}, "r²SCAN against r²SCAN+rVV10": {"on_each_member's_sign": {"agree": 7, "disagree": 0}, "on_each_pair's_order": {"agree": 19, "disagree": 2}, "mean_difference": -0.627, "mean_absolute_difference_as_percent_of_the_mean_size": 19.1, "mean_absolute_difference_in_changes_between_members_as_percent_of_their_mean_size": 155.7}, "HSE06 against r²SCAN+rVV10": {"on_each_member's_sign": {"agree": 6, "disagree": 0}, "on_each_pair's_order": {"agree": 13, "disagree": 1, "too_close_to_tell": 1}, "mean_difference": -0.225, "mean_absolute_difference_as_percent_of_the_mean_size": 16.2, "mean_absolute_difference_in_changes_between_members_as_percent_of_their_mean_size": 154.5}}}, {"quantity": "the tetragonal phase's mean static permittivity", "methods_and_checks": ["DFT, for one domain at 0 K, from structures that the learned potential PET-MAD proposed. Each functional has its own relaxations. Against measurements, the static permittivity of stress-free cells in r²SCAN+rVV10 had errors of −31 to +145% (8 values) in HfO2 and its alloys and −11 to +27% (6 values) in ZrO2 and its alloys."], "members": [{"member": "Al", "note": "In every method the tetragonal cell has distorted with the cell's own period, and only 21 to 38% of the Hf and Zr that could have eight bonds keep them. That can halve its permittivity.", "r²SCAN+rVV10": 25.8, "r²SCAN": 25.1, "PBEsol": 26.0, "LDA": 26.8, "HSE06": 23.5}, {"member": "Ga", "note": "In every method the tetragonal cell has distorted with the cell's own period, and only 42 to 75% of the Hf and Zr that could have eight bonds keep them. That can halve its permittivity. In r²SCAN+rVV10 the tetragonal cell would deform if it were wholly free, so its permittivity is only that of a held cell. The other methods weren't tested for that. The tetragonal phase's ions don't respond linearly to fields of ±1 MV/cm in r²SCAN+rVV10, so its linear values may hold only for much smaller ones.", "PBEsol": 44.2, "LDA": 40.5, "HSE06": 42.4}, {"member": "In", "note": "In every method the tetragonal cell has distorted with the cell's own period, and only 54 to 75% of the Hf and Zr that could have eight bonds keep them. That can halve its permittivity. The tetragonal phase's ions don't respond linearly to fields of ±1 MV/cm in r²SCAN+rVV10, so its linear values may hold only for much smaller ones.", "r²SCAN+rVV10": 59.9, "r²SCAN": 54.4, "PBEsol": 65.9, "LDA": 46.9}, {"member": "Sc", "note": "In r²SCAN, PBEsol and HSE06 the tetragonal cell has distorted with the cell's own period, and only 50 to 79% of the Hf and Zr that could have eight bonds keep them. That can halve its permittivity. The other methods are in a less distorted form.", "r²SCAN+rVV10": 53.6, "r²SCAN": 51.4, "PBEsol": 51.4, "LDA": 51.3, "HSE06": 40.9}, {"member": "Y", "r²SCAN+rVV10": 37.3, "r²SCAN": 43.6, "PBEsol": 38.8, "LDA": 34.2, "HSE06": 39.6}, {"member": "La", "note": "In every method the tetragonal cell has distorted with the cell's own period, and only 33 to 58% of the Hf and Zr that could have eight bonds keep them. That can halve its permittivity. The tetragonal phase's atoms moved further after its cell was relaxed, which leaves a stress of 0.7 GPa in r²SCAN+rVV10 and 0.7 GPa in LDA.", "r²SCAN+rVV10": 32.7, "r²SCAN": 30.1, "PBEsol": 34.6, "LDA": 37.0, "HSE06": 28.6}, {"member": "Gd", "note": "In r²SCAN+rVV10, r²SCAN, PBEsol and HSE06 the tetragonal cell has distorted with the cell's own period, and only 71 to 79% of the Hf and Zr that could have eight bonds keep them. That can halve its permittivity.", "r²SCAN+rVV10": 38.5, "r²SCAN": 47.4, "PBEsol": 39.5, "LDA": 34.3, "HSE06": 46.0}, {"member": "Lu", "r²SCAN+rVV10": 38.9, "r²SCAN": 46.5, "PBEsol": 40.8, "LDA": 35.7, "HSE06": 42.4}]}, {"quantity": "the monoclinic phase's mean static permittivity", "methods_and_checks": ["DFT, for one domain at 0 K, from structures that the learned potential PET-MAD proposed. Each functional has its own relaxations. Against measurements, the static permittivity of stress-free cells in r²SCAN+rVV10 had errors of −31 to +145% (8 values) in HfO2 and its alloys and −11 to +27% (6 values) in ZrO2 and its alloys."], "members": [{"member": "Al", "r²SCAN+rVV10": 19.4, "r²SCAN": 20.2, "PBEsol": 20.2, "LDA": 19.1, "HSE06": 19.2}, {"member": "Ga", "r²SCAN+rVV10": 19.7, "r²SCAN": 20.2, "PBEsol": 20.8, "LDA": 19.7, "HSE06": 19.5}, {"member": "In", "r²SCAN+rVV10": 19.2, "r²SCAN": 19.6, "PBEsol": 20.2, "LDA": 19.2, "HSE06": 19.0}, {"member": "Sc", "r²SCAN+rVV10": 19.2, "r²SCAN": 19.6, "PBEsol": 20.2, "LDA": 19.2, "HSE06": 18.8}, {"member": "Y", "r²SCAN+rVV10": 19.4, "r²SCAN": 19.7, "PBEsol": 20.2, "LDA": 19.2, "HSE06": 18.9}, {"member": "La", "r²SCAN+rVV10": 21.4, "r²SCAN": 22.1, "PBEsol": 22.2, "LDA": 20.9, "HSE06": 23.2}, {"member": "Gd", "r²SCAN+rVV10": 19.7, "r²SCAN": 20.2, "PBEsol": 20.6, "LDA": 19.5, "HSE06": 19.4}, {"member": "Lu", "r²SCAN+rVV10": 19.1, "r²SCAN": 19.4, "PBEsol": 19.9, "LDA": 18.9, "HSE06": 18.7}], "agreement": {"margin": 0.2, "all methods": {"on_each_member's_sign": {"agree": 8, "disagree": 0}, "on_each_pair's_order": {"agree": 15, "disagree": 0, "too_close_to_tell": 13}}, "r²SCAN against r²SCAN+rVV10": {"on_each_member's_sign": {"agree": 8, "disagree": 0}, "on_each_pair's_order": {"agree": 17, "disagree": 0, "too_close_to_tell": 11}, "mean_difference": 0.488, "mean_absolute_difference_as_percent_of_the_mean_size": 2.5, "mean_absolute_difference_in_changes_between_members_as_percent_of_their_mean_size": 29.4}, "PBEsol against r²SCAN+rVV10": {"on_each_member's_sign": {"agree": 8, "disagree": 0}, "on_each_pair's_order": {"agree": 19, "disagree": 0, "too_close_to_tell": 9}, "mean_difference": 0.9, "mean_absolute_difference_as_percent_of_the_mean_size": 4.6, "mean_absolute_difference_in_changes_between_members_as_percent_of_their_mean_size": 18.9}, "LDA against r²SCAN+rVV10": {"on_each_member's_sign": {"agree": 8, "disagree": 0}, "on_each_pair's_order": {"agree": 18, "disagree": 0, "too_close_to_tell": 10}, "mean_difference": -0.175, "mean_absolute_difference_as_percent_of_the_mean_size": 0.9, "mean_absolute_difference_in_changes_between_members_as_percent_of_their_mean_size": 27.9}, "HSE06 against r²SCAN+rVV10": {"on_each_member's_sign": {"agree": 8, "disagree": 0}, "on_each_pair's_order": {"agree": 17, "disagree": 0, "too_close_to_tell": 11}, "mean_difference": -0.05, "mean_absolute_difference_as_percent_of_the_mean_size": 2.5, "mean_absolute_difference_in_changes_between_members_as_percent_of_their_mean_size": 88.6}}}]}